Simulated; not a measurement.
{"formula": "Ca2CoIrO6", "space_group": "P2_1/c", "property": "magnetic ground state among collinear orders", "method": {"name": "r²SCAN+U (U = 2.3 eV on Co)", "program": "dft", "known_error": "On oxides and halides with a U in our tests, it told rightly whether a magnet has a net moment or is an antiferromagnet in 158 of 184, missed measured ordered moments by 0.3 μB on average, and gave an order to 10 of 11 that really have none. Its competing phases and elements may have used one too. Put on one zero, their energies agreed within 0.13 meV per atom in nine of ten, but about one magnetic run in fifty ended in another state."}, "notes": ["The moments are spins alone, and a site's is that within a sphere whose radius is about 0.4 of its atom's shortest bond. That holds only a third to three quarters of a 4d or 5d ion's spin.", "A label such as O1 counts that element's sites, in the structure's order.", "The values with spin–orbit coupling rest on a further run, with no atom moved and the spins started along c. All the others leave it out.", "With spin–orbit coupling a gap in r²SCAN+U is usually too narrow, so it needn't be nearer the real one than the gap without.", "The magnetic orders were compared without spin–orbit coupling, which is strong on Ir, and can change which is lowest."], "caution": "Some of these results are doubtful; see the notes after them.", "values": {"magnetic_order": "antiferromagnetic", "kind_of_order_is_decided_in_this_method": true, "net_moment_μB_per_formula_unit": 0.0, "site_moments_μB": {"Co": [2.6, -2.6], "Ir": [1.1, -1.1], "O1": [0.21, -0.21], "O2": [0.12, -0.12], "O3": [0.18, -0.18, 0.14, -0.14]}, "with_spin_orbit": {"sizes_of_spin_moments_μB": {"Co": 2.6, "Ir": 1.02, "O": {"from": 0.11, "to": 0.21}}}, "without_it_on_the_same_k_points": {"sizes_of_spin_moments_μB": {"Co": 2.6, "Ir": 1.1, "O": {"from": 0.12, "to": 0.22}}}, "list_of_orders": [{"order": "the ground state's order (spins opposed in half of the Co–Ir pairs at 3.84 Å, half at 3.87 Å, all of the Co–Co pairs at 5.37 Å and all at 5.58 Å)", "energy_meV_per_magnetic_atom": -41}, {"order": "spins opposed in all of the Co–Ir pairs at 3.84 Å, half at 3.87 Å, all of the Co–Co pairs at 5.37 Å and all at 5.58 Å", "energy_meV_per_magnetic_atom": -41}, {"order": "spins opposed in all of the Co–Ir pairs at 3.84 Å, half at 3.87 Å, none of the Co–Co pairs at 5.37 Å and all at 5.58 Å", "energy_meV_per_magnetic_atom": -33}, {"order": "Co opposed to Ir (spins opposed in all of the Co–Ir pairs at 3.84 Å, all at 3.87 Å, none of the Co–Co pairs at 5.37 Å and none at 5.58 Å)", "energy_meV_per_magnetic_atom": -24}, {"order": "parallel spins", "energy_meV_per_magnetic_atom": 0}]}, "structure": {"cell": {"a": 5.358, "b": 5.574, "c": 9.347, "beta": 124.7}, "sites": [["Ca", "4e", 0.2328, 0.0605, 0.7482], ["Co", "2a", 0, 0, 0], ["Ir", "2d", 0.5, 0, 0.5], ["O", "4e", 0.1616, 0.1919, 0.4542], ["O", "4e", 0.2612, 0.7111, 0.4482], ["O", "4e", 0.3517, 0.0298, 0.2575]], "relaxed_in": "r²SCAN+U (U = 2.3 eV on Co)", "starting_structure": "a calculated one from the Materials Project"}, "ground_state": {"method": "r²SCAN+U", "program": "dft", "energy_above_hull_meV_per_atom": 7}, "notes_on_the_results": {"notes": ["By their coarse meshes of k-points, the list's energies can be several meV off.", "Spins are opposed in half of the Co–Ir pairs at 3.84 Å and in half at 3.87 Å. The pairs that O bridges at over 140° are Co–O–Ir at 3.84 Å (149°) and 3.87 Å (148 to 150°), half opposed.", "This is the lowest state found from 22 collinear starts. The list's distances and energies, per Co or Ir atom, are from rougher runs with fewer k-points, on the structure relaxed from parallel spins. With the two compared states relaxed and with the full k-points, this state lies 45 meV per Co or Ir atom below parallel spins. The list leaves out further states, from −35 up.", "In its magnetic order, a distortion shifts atoms by up to 0.02 Å, which is averaged out in the structure that is given.", "The electrons with a U may settle in several states, and this is the lowest that a search found in this cell.", "The ground state's band edges weren't searched for again with spin–orbit coupling, so its gap with that may be too wide.", "The crystal has moments on Ir, which has no U, and in our tests on such compounds the gap in r²SCAN+U was typically a third of HSE06's."]}}